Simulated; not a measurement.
{"material": "amorphous SiO₂/largely crystalline HfO₂ with an oxide layer of 75% W and 25% Pb", "family": "dipole layers between amorphous silica and largely crystalline hafnia", "design": {"dopant": "Pb", "codopant": "W", "share": 75}, "added_cations_1e14_per_cm2": {"Pb": 1.81, "W": 5.44}, "method": "Learned potentials made this structure. NEP89 quenched the two films, and PET-MAD relaxed them, and then, with every mass set to 25 u, melted the middle of the stack at 5000 K, held it at 3200 K for 4.5 ps, cooled it to 1400 K in 9 ps and then to 100 K, and relaxed it. r²SCAN at 500 eV (PAW, Γ point, dipole correction) then relaxed it for up to 12 steps, towards 0.12 eV/Å. Atoms tagged 0 stayed where the potentials put them, and those tagged 2 moved as one body. The undoped stacks' and crystalline oxides' values were calculated beforehand in the DFT code, with the same PAW files. A threshold shift is the vacuum step of a blank, which is the same stack with a layer of HfO₂, less this stack's.", "check_against_measurements": "This method missed its check: for six elements, differences between mean shifts were 0.32 V off, where 0.25 was allowed and predicting no change gives 0.44. That supports a large change's direction, and not its size. The other quantities are unchecked. No measured shift was compared for Pb. No measured shift was compared for W.", "limits": "There is no silicon channel, gate metal or fixed charge, and the layer was put at the interface by hand. The potentials have no explicit long-range electrostatics. PET-MAD's energies favour large dipoles more than r²SCAN's do, so it probably exaggerates differences between layers. The slab's free faces can set its gap. The melt's height is fixed by an assumed volume for each oxide, which the added thickness mostly repeats.", "note": "This is one small glass. Its step scatters from glass to glass by 0.6 to 1.2 V, depending on the layer, so only the mean of many is a prediction. A state's shares are as the DFT code divides it among the atoms, and another division would give other shares.", "zero_of_the_shifts": "The blank only adds HfO₂ to HfO₂, which should shift nothing, yet its vacuum step lies 0.26 ± 0.05 V from that of the stack with no layer, for an unknown cause. So the zero of these shifts is unsure by about that much, and those from the blank were mostly more negative than the measured ones.", "threshold_shift_of_all_cells_V": {"mean": -0.523, "standard_error": 0.065, "cells": 128, "mean_from_the_stack_with_no_layer": -0.258}, "r2SCAN": {"vacuum_step_hafnia_less_silica_eV": -0.813, "slab_gap_eV": 2.686, "highest_filled_state_shares": {"Si": 0.0, "O": 0.93, "Hf": 0.06, "W": 0.0, "Pb": 0.01}, "lowest_empty_state_shares": {"Si": 0.03, "O": 0.41, "Hf": 0.0, "W": 0.56, "Pb": 0.0}, "threshold_shift_V": -0.428, "largest_force_left_eV_per_angstrom": 0.056, "dopants": {"Pb": {"effective_coordination_number": 3.09, "oxygen_bond_angstrom": 2.302, "share_of_its_oxygens_on_Si": 0.5, "share_of_its_oxygens_on_Hf": 0.5}, "W": {"effective_coordination_number": 4.14, "oxygen_bond_angstrom": 1.818, "share_of_its_oxygens_on_Si": 0.26, "share_of_its_oxygens_on_Hf": 0.44}}, "Si_O_Si_bridges": 42, "oxygens_on_one_Si": 12, "O_O_bonds": 0}, "structure_from_the_learned_potentials": {"cell_angstrom": [10.5, 10.5, 30.0], "elements": "Si Si O O O O Si Si O Si Si Si O O Si O O O O O Si Si Si O Si Si O O Si Si O Si O O O O O Si Si O O O O O O O O O O O Si O Si O O O Si O O O Si O O O O O O O O Si Si O O O O O Hf Hf Hf O O O Hf O O O O O Hf O Hf O Hf O O O O Hf O O Hf O Hf Hf Hf O O Hf Hf O Hf O O O O O Hf O O O O O Hf Hf Hf O Hf O Hf O O O O O O Hf O O O O O Hf O Hf O O O O O O W O O O Pb O W O O O W O W W O W O Pb O O O O", "tags": "1110111010001000001010101001111100010000111001100100101001011110011001011121111112121222212121211222122211121122221211122121211222111122222211211111111111111111111111111111", "positions_angstrom": [[1.807, 3.511, 12.148], [8.141, 1.117, 8.997], [2.027, 5.964, 9.561], [2.651, 1.291, 7.016], [0.174, 0.861, 12.15], [9.357, 5.957, 16.057], [10.142, 10.014, 12.791], [8.625, 1.405, 5.906], [6.946, 7.891, 9.991], [2.862, 2.906, 6.946], [1.826, 6.92, 8.299], [10.411, 3.842, 5.857], [6.195, 8.916, 18.886], [6.499, 3.457, 7.18], [7.624, 4.631, 7.224], [4.256, 3.054, 6.025], [7.015, 5.874, 6.4], [8.949, 10.359, 5.484], [3.151, 9.435, 10.983], [7.37, 8.236, 5.358], [0.448, 1.261, 10.596], [3.783, 0.12, 7.054], [2.871, 6.092, 10.933], [3.461, 9.398, 6.022], [8.555, 4.749, 15.376], [7.291, 8.768, 8.564], [8.755, 1.414, 7.55], [6.413, 6.062, 12.054], [9.448, 4.79, 12.305], [7.364, 3.958, 10.02], [4.574, 0.757, 12.708], [10.381, 8.531, 15.112], [2.096, 7.242, 5.153], [6.136, 8.044, 7.674], [7.091, 1.838, 5.42], [3.422, 1.165, 15.268], [9.135, 4.276, 6.77], [0.604, 6.722, 5.64], [6.324, 7.329, 6.211], [3.176, 3.6, 8.405], [2.932, 4.554, 11.469], [1.28, 2.643, 10.837], [7.315, 2.349, 9.609], [7.843, 4.937, 8.788], [9.776, 2.42, 5.275], [5.73, 8.585, 12.155], [1.604, 8.413, 8.971], [1.421, 3.504, 6.44], [3.222, 7.095, 7.476], [8.536, 4.072, 11.179], [3.409, 7.758, 5.998], [8.639, 8.682, 7.605], [5.885, 7.274, 11.096], [4.869, 7.239, 5.489], [3.762, 9.182, 21.068], [10.0, 7.893, 5.376], [8.78, 8.806, 5.957], [1.475, 0.386, 9.711], [7.026, 10.352, 8.812], [5.843, 4.274, 10.359], [0.427, 7.294, 12.399], [0.42, 4.184, 12.656], [1.949, 6.892, 12.014], [5.224, 0.85, 6.829], [3.758, 9.966, 8.514], [9.802, 6.302, 11.797], [4.324, 6.847, 10.726], [0.204, 5.249, 5.02], [0.657, 6.54, 7.258], [2.48, 9.658, 9.493], [5.748, 2.313, 6.308], [9.48, 1.013, 9.932], [8.999, 3.612, 19.891], [6.23, 9.596, 21.259], [7.844, 2.484, 24.975], [0.223, 9.907, 14.301], [9.801, 7.622, 20.684], [7.68, 5.202, 19.774], [2.373, 7.676, 20.662], [8.963, 9.399, 20.213], [0.826, 7.612, 19.294], [2.594, 5.989, 24.968], [10.455, 6.536, 17.653], [10.285, 2.487, 24.918], [7.603, 1.59, 18.189], [7.846, 5.983, 24.97], [2.587, 9.488, 24.972], [10.239, 7.74, 22.961], [8.99, 7.736, 24.547], [7.189, 7.216, 14.036], [6.403, 9.484, 23.447], [0.645, 2.439, 21.368], [8.991, 0.733, 24.55], [2.096, 4.22, 19.912], [7.516, 4.231, 23.158], [2.07, 10.139, 17.344], [3.664, 2.588, 21.426], [3.737, 0.735, 24.548], [4.989, 0.734, 22.963], [7.518, 0.732, 23.161], [5.844, 2.963, 18.22], [4.99, 7.733, 22.961], [3.737, 7.737, 24.544], [3.74, 4.236, 24.549], [10.326, 0.568, 20.829], [8.994, 5.807, 21.208], [2.888, 3.866, 15.84], [1.154, 5.989, 23.441], [7.363, 0.212, 19.721], [3.725, 6.279, 21.127], [6.404, 5.983, 23.446], [7.517, 7.735, 23.159], [4.989, 4.234, 22.964], [10.241, 0.735, 22.962], [0.894, 9.241, 21.351], [10.286, 5.988, 24.915], [0.177, 4.305, 20.768], [7.426, 4.205, 17.99], [8.453, 1.272, 20.876], [2.267, 7.739, 23.153], [2.268, 0.738, 23.156], [0.146, 8.796, 11.847], [6.402, 2.481, 23.448], [9.278, 2.867, 17.943], [1.151, 9.489, 23.442], [2.143, 0.633, 20.009], [4.046, 0.781, 20.975], [10.281, 9.489, 24.917], [1.154, 2.487, 23.444], [2.592, 2.488, 24.973], [4.652, 6.304, 14.306], [0.122, 4.63, 18.38], [0.585, 8.186, 16.474], [5.468, 1.24, 19.654], [5.028, 9.484, 24.915], [8.99, 4.232, 24.545], [5.034, 2.484, 24.921], [5.036, 5.988, 24.921], [7.839, 9.484, 24.98], [2.268, 4.237, 23.158], [10.349, 1.121, 18.852], [4.07, 4.375, 20.644], [10.24, 4.233, 22.959], [2.25, 4.172, 17.858], [1.986, 6.074, 17.305], [8.485, 9.876, 12.892], [6.048, 9.723, 14.72], [3.259, 2.079, 18.106], [2.674, 2.845, 13.307], [4.265, 4.337, 18.549], [6.008, 5.4, 13.815], [3.851, 7.788, 19.079], [5.285, 2.807, 16.234], [6.908, 5.062, 15.403], [4.301, 2.752, 10.074], [5.257, 3.758, 13.658], [7.459, 8.926, 14.158], [3.217, 9.066, 13.839], [8.749, 8.861, 15.452], [8.606, 4.751, 13.696], [5.32, 8.177, 20.232], [6.364, 6.732, 20.598], [4.162, 9.605, 12.512], [1.771, 1.094, 18.235], [6.083, 3.975, 20.239], [3.919, 2.755, 14.932], [0.154, 7.361, 14.005], [3.083, 8.0, 16.715], [1.007, 6.201, 21.366], [8.849, 6.803, 18.911], [0.928, 2.546, 17.294], [8.992, 3.343, 16.002]]}, "structure_after_r2SCAN": {"cell_angstrom": [10.5, 10.5, 30.0], "elements": "Si Si O O O O Si Si O Si Si Si O O Si O O O O O Si Si Si O Si Si O O Si Si O Si O O O O O Si Si O O O O O O O O O O O Si O Si O O O Si O O O Si O O O O O O O O Si Si O O O O O Hf Hf Hf O O O Hf O O O O O Hf O Hf O Hf O O O O Hf O O Hf O Hf Hf Hf O O Hf Hf O Hf O O O O O Hf O O O O O Hf Hf Hf O Hf O Hf O O O O O O Hf O O O O O Hf O Hf O O O O O O W O O O Pb O W O O O W O W W O W O Pb O O O O", "tags": "1110111010001000001010101001111100010000111001100100101001011110011001011121111112121222212121211222122211121122221211122121211222111122222211211111111111111111111111111111", "positions_angstrom": [[1.734, 3.515, 12.048], [8.125, 1.109, 8.987], [2.005, 5.93, 9.526], [2.651, 1.291, 7.016], [0.195, 0.851, 12.093], [9.23, 5.92, 15.88], [10.122, 10.004, 12.704], [8.625, 1.405, 5.906], [6.948, 7.904, 9.973], [2.862, 2.906, 6.946], [1.826, 6.92, 8.299], [10.411, 3.842, 5.857], [5.952, 8.545, 18.828], [6.499, 3.457, 7.18], [7.624, 4.631, 7.224], [4.256, 3.054, 6.025], [7.015, 5.874, 6.4], [8.949, 10.359, 5.484], [3.181, 9.524, 10.997], [7.37, 8.236, 5.358], [0.426, 1.263, 10.54], [3.783, 0.12, 7.054], [2.838, 6.102, 10.902], [3.461, 9.398, 6.022], [8.42, 4.709, 15.234], [7.291, 8.768, 8.564], [8.755, 1.414, 7.55], [6.398, 6.071, 11.945], [9.399, 4.779, 12.218], [7.328, 3.936, 9.986], [4.595, 0.835, 12.775], [10.306, 8.507, 15.006], [2.096, 7.242, 5.153], [6.136, 8.044, 7.674], [7.091, 1.838, 5.42], [3.202, 1.124, 15.157], [9.135, 4.276, 6.77], [0.604, 6.722, 5.64], [6.324, 7.329, 6.211], [3.176, 3.6, 8.405], [2.886, 4.567, 11.435], [1.186, 2.689, 10.721], [7.28, 2.335, 9.565], [7.843, 4.937, 8.788], [9.776, 2.42, 5.275], [5.71, 8.614, 12.095], [1.634, 8.402, 9.006], [1.421, 3.504, 6.44], [3.222, 7.095, 7.476], [8.517, 4.009, 11.113], [3.409, 7.758, 5.998], [8.639, 8.682, 7.605], [5.848, 7.302, 11.046], [4.869, 7.239, 5.489], [3.506, 9.13, 20.963], [10.0, 7.893, 5.376], [8.78, 8.806, 5.957], [1.466, 0.394, 9.665], [7.026, 10.352, 8.812], [5.806, 4.249, 10.307], [0.357, 7.29, 12.287], [0.366, 4.182, 12.604], [1.899, 6.912, 11.955], [5.224, 0.85, 6.829], [3.758, 9.966, 8.514], [9.76, 6.274, 11.665], [4.282, 6.872, 10.68], [0.204, 5.249, 5.02], [0.657, 6.54, 7.258], [2.49, 9.673, 9.509], [5.748, 2.313, 6.308], [9.454, 0.981, 9.914], [8.796, 3.508, 19.69], [5.969, 9.478, 21.054], [7.598, 2.463, 24.711], [0.212, 9.868, 14.205], [9.53, 7.546, 20.464], [7.466, 5.087, 19.604], [2.076, 7.717, 20.42], [8.704, 9.292, 19.95], [0.544, 7.621, 19.068], [2.348, 5.967, 24.704], [10.283, 6.46, 17.499], [10.039, 2.465, 24.654], [7.387, 1.428, 17.938], [7.6, 5.961, 24.706], [2.341, 9.466, 24.708], [9.993, 7.718, 22.697], [8.744, 7.714, 24.283], [7.187, 7.217, 13.921], [6.157, 9.462, 23.183], [0.419, 2.381, 21.089], [8.745, 0.712, 24.286], [1.956, 4.211, 19.725], [7.27, 4.209, 22.894], [1.882, 10.116, 17.048], [3.476, 2.536, 21.144], [3.491, 0.714, 24.284], [4.743, 0.712, 22.699], [7.272, 0.71, 22.898], [5.639, 2.819, 18.056], [4.744, 7.712, 22.697], [3.491, 7.715, 24.281], [3.494, 4.214, 24.285], [10.018, 0.524, 20.574], [8.802, 5.707, 20.992], [2.803, 3.817, 15.659], [0.908, 5.967, 23.178], [7.079, -0.0, 19.438], [3.601, 6.367, 20.807], [6.158, 5.961, 23.182], [7.271, 7.714, 22.896], [4.743, 4.213, 22.7], [9.995, 0.714, 22.698], [0.622, 9.224, 21.096], [10.04, 5.966, 24.651], [-0.01, 4.259, 20.503], [7.22, 4.062, 17.821], [8.135, 1.129, 20.572], [2.021, 7.718, 22.889], [2.023, 0.717, 22.892], [0.097, 8.793, 11.729], [6.157, 2.46, 23.184], [9.032, 2.741, 17.767], [0.905, 9.467, 23.178], [1.94, 0.522, 19.744], [3.792, 0.712, 20.722], [10.035, 9.467, 24.653], [0.908, 2.466, 23.18], [2.346, 2.466, 24.709], [4.576, 6.347, 14.134], [-0.046, 4.574, 18.251], [0.483, 8.105, 16.355], [5.233, 1.072, 19.389], [4.782, 9.462, 24.651], [8.745, 4.211, 24.281], [4.788, 2.462, 24.657], [4.79, 5.966, 24.657], [7.593, 9.463, 24.716], [2.022, 4.216, 22.894], [10.143, 1.021, 18.594], [3.903, 4.347, 20.448], [9.994, 4.212, 22.695], [2.095, 4.113, 17.674], [1.821, 6.004, 17.148], [8.464, 9.869, 12.797], [5.968, 9.7, 14.587], [3.095, 2.014, 17.914], [2.597, 2.749, 13.133], [4.107, 4.274, 18.347], [5.926, 5.41, 13.688], [3.526, 7.851, 18.908], [5.179, 2.683, 16.027], [6.786, 5.046, 15.286], [4.268, 2.739, 10.086], [5.171, 3.795, 13.485], [7.413, 8.931, 14.053], [3.199, 9.107, 13.812], [8.689, 8.897, 15.359], [8.495, 4.742, 13.565], [5.008, 7.964, 20.228], [6.144, 6.526, 20.639], [4.183, 9.678, 12.541], [1.589, 1.039, 17.987], [5.878, 3.802, 20.052], [3.806, 2.663, 14.771], [0.033, 7.348, 13.878], [2.979, 7.908, 16.612], [0.807, 6.175, 21.103], [8.611, 6.675, 18.708], [0.751, 2.518, 17.114], [8.833, 3.289, 15.835]]}, "run_times": ["melt and quench of 2 cells with the learned potential PET-MAD, 64 runs (172 atoms): 2,232 to 5,396 s each on 4 vCPUs (AMD EPYC, Intel Xeon).", "r²SCAN relaxation, 128 runs (172 atoms): 120 to 1,000 s each on 16 vCPUs (AMD EPYC, Intel Xeon).", "HSE06 single point, 4 runs (172 atoms): 479 to 562 s each on 16 vCPUs (AMD EPYC)."]}